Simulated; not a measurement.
{"reaction": "ReCp(CO)2(PEt3) → ReCp(CO)(PEt3) + CO", "what": "Loss of CO from dicarbonyl(cyclopentadienyl)(triethylphosphine)rhenium as a neutral molecule, in the gas", "ligands": {"Cp": "cyclopentadienyl", "CO": "carbonyl", "PEt3": "triethylphosphine"}, "about": "Each species is calculated as one uncharged molecule in vacuum, in its lowest form found, whatever its form in a real solid, liquid or vapour. Molecules are chosen to fill series, and some have never been made.", "series": ["Loss of CO from ReCp(CO)2Z (Z neutral) as a neutral molecule, in the gas"], "method": {"program": "The DFT code, in Gaussian basis sets, with all electrons and scalar relativity (X2C).", "structures": "Shapes, conformers and spins were searched with the learned potential OrbMol-v2. The lowest few of each spin were then relaxed in PBE0-D3(BJ), which also gave the harmonic vibrations. That used x2c-TZVPPall on C and H, and the energies' basis on other atoms.", "energies": "Single points on those structures, each with a search for lower electronic states, in x2c-TZVPPall (quadruple zeta from K on) with added diffuse functions, and with no counterpoise correction. Open shells are unrestricted, and so is a singlet where that lowers it. Each species has the spin that is lowest in ωB97M-V, which is the main method. ωB97M(2) is a double hybrid. Its second-order term can fail badly for a partly filled d shell, above all in the first row.", "CCSD(T)": "On restricted Hartree–Fock orbitals, in x2c-TZVPPall, plus MP2's change on going to x2c-QZVPPall with added diffuse functions. Hf to Hg instead have cc-pwCVTZ-PP and cc-pwCVQZ-PP, with core potentials. The valence is correlated, with any shells just under it, and the rest is frozen. It isn't extrapolated to a complete basis.", "thermal_terms": "An ideal gas at 1 bar, of rigid rotors with PBE0-D3(BJ)'s unscaled harmonic vibrations. The entropy of modes under about 100 cm⁻¹ is damped by Grimme's formula. Only one conformer counts, so entropies and free energies of floppy molecules are rough. All the methods share these terms, and the spin–orbit shift.", "charges_and_bond_orders": "Intrinsic charges and spin populations come from the DFT code's own form of intrinsic atomic orbitals, and bond orders are Wiberg–Mayer indices in similar orbitals.", "spin_orbit_coupling": "Its shift is that of self-consistent two-component PBE0, in a triple-zeta basis with spin–orbit core potentials on heavy atoms. A light degenerate radical has its first-order lowering instead, and a free F, Cl or Br atom has its hydride's shift plus that lowering (an atom's from the DFT code's built-in PBE atom)."}, "check_against_measurements": "This reaction counts as unchecked, as the check had too few cases like it. On 25 measured binding enthalpies of neutral ligands (mostly CO on transition metals, and amines and ethers on group 13), ωB97M-V is off by a mean of 13 kJ/mol (12%), and misses the marks that were set beforehand.", "check_of_the_search": "Of 139 random reactions that were searched again, with 2.5 times the effort and other random starts, 0 of 263 species and 2 of 32 saddles came out over 4 kJ/mol lower. The largest fall in a barrier was 41 kJ/mol (13%). The reaction enthalpies moved by a mean of 0.1 kJ/mol (0.04%). That leaves out 1 whose repeat hadn't ended.", "products_less_reactants": {"enthalpy_at_298_K_kJ_per_mol": {"ωB97M-V": 279.5, "PBE0-D3(BJ)": 310.6, "r²SCAN-D4": 322.7, "ωB97M(2)": 286.5, "CCSD(T)": 281.5}, "agreement": "The 5 values agree on its sign. They span 43 kJ/mol, or 15% of ωB97M-V's.", "its_parts_kJ_per_mol": {"ωB97M-V electronic energy": 293.9, "spin–orbit shift": -2.3, "PBE0-D3(BJ) zero-point energy": -13.9, "heating to 298 K": 1.8}, "PBE0-D3(BJ)_entropy_at_298_K_J_per_mol_K": 156, "ωB97M-V_Gibbs_energy_at_1_bar_kJ_per_mol": {"298 K": 233, "500 K": 200, "700 K": 166}, "D3(BJ)_dispersion's_part_of_PBE0's_value_kJ_per_mol": 12.5}, "the_broken_bond_in_PBE0-D3(BJ)": {"ligand": "CO", "distances_Å": {"Re–C": 1.887}, "bond_order": 1.27, "relaxed_force_constant_N_per_m": 426, "ligand's_intrinsic_charge_e": -0.21, "ligand's_Bader_charge_e": -0.42, "electronic_energy_to_part_the_unrelaxed_fragments_kJ_per_mol": 373, "their_relaxation_afterwards_kJ_per_mol": {"the rest": -41, "the ligand": -7}}, "ceilings_on_the_rate": {"method": "A rough ceiling, as no path was searched: the equilibrium constant, times the rate at which the two products would rejoin if every collision of hard spheres 5 Å across did so, and at most kT/h. A barrier to rejoining, a change of spin or the need to line up makes the real rate lower, perhaps by powers of ten. It's the forward rate alone, in the high-pressure limit, so a small molecule at a reactor's pressure can be far slower, and a surface far faster. The rates aren't checked against measurements, and an error of 10 kJ/mol changes one 8-fold at 300 °C. The methods share their entropies, whose error can be tenfold too, and isn't in the spread.", "200 °C": {"log10_of_the_rate_per_s": {"ωB97M-V": -12.7, "PBE0-D3(BJ)": -16.1, "r²SCAN-D4": -17.4, "ωB97M(2)": -13.4, "CCSD(T)": -12.9}, "spread_across_methods_in_powers_of_ten": 4.8, "in_ωB97M-V": {"set_by": "the products' parting", "ΔH_kJ_per_mol": 279, "log10_of_the_prefactor_of_exp(−ΔH/RT)_per_s": 18.1}}, "300 °C": {"log10_of_the_rate_per_s": {"ωB97M-V": -7.3, "PBE0-D3(BJ)": -10.1, "r²SCAN-D4": -11.2, "ωB97M(2)": -7.9, "CCSD(T)": -7.4}, "spread_across_methods_in_powers_of_ten": 3.9, "in_ωB97M-V": {"set_by": "the products' parting", "ΔH_kJ_per_mol": 278, "log10_of_the_prefactor_of_exp(−ΔH/RT)_per_s": 18.1}}, "400 °C": {"log10_of_the_rate_per_s": {"ωB97M-V": -3.5, "PBE0-D3(BJ)": -5.9, "r²SCAN-D4": -6.8, "ωB97M(2)": -4.0, "CCSD(T)": -3.6}, "spread_across_methods_in_powers_of_ten": 3.3, "in_ωB97M-V": {"set_by": "the products' parting", "ΔH_kJ_per_mol": 277, "log10_of_the_prefactor_of_exp(−ΔH/RT)_per_s": 18.0}}}, "species": [{"species": "ReCp(CO)2(PEt3)", "name": "dicarbonyl(cyclopentadienyl)(triethylphosphine)rhenium", "formula": "C13H20O2PRe", "spin": "singlet", "spins_tried": ["singlet", "triplet", "quintet"], "starts_relaxed": {"by the learned potential": 58, "by DFT, until clearly higher": 6}, "in_PBE0-D3(BJ)": {"bonds_to_the_centre": [{"ligand": "Cp", "count": 1, "binds": "by 5 of its 5 possible donor atoms", "distances_Å": {"Re–C": [2.277, 2.282, 2.305, 2.308, 2.31]}, "sum_of_those_bonds'_orders": 1.25, "ligand's_intrinsic_charge_e": -0.35}, {"ligand": "CO", "count": 2, "distances_Å": {"Re–C": 1.887}, "bond_order": 1.27, "relaxed_force_constant_N_per_m": 426, "ligand's_intrinsic_charge_e": -0.21}, {"ligand": "PEt3", "count": 1, "distances_Å": {"Re–P": 2.323}, "bond_order": 0.73, "relaxed_force_constant_N_per_m": 231, "ligand's_intrinsic_charge_e": 0.37}], "angles_degrees": {"C–Re–C": [89], "C–Re–Cp": [127], "C–Re–P": [89], "Cp–Re–P": [124]}, "centre's_charge_e": {"intrinsic": 0.4, "Bader": 1.01}, "dipole_moment_D": 4.96, "highest_filled_level_eV": -5.78, "orbital_gap_eV": 5.37, "zero_point_energy_kJ_per_mol": 797.7, "entropy_at_298_K_J_per_mol_K": 606, "strongest_harmonic_infrared_bands_[cm⁻¹,km/mol]": [[768, 76], [1978, 1076], [2035, 860], [3053, 105], [3124, 60]], "atoms_Å": "Re 0.000 0.000 0.000; C 0.872 -1.193 1.733; C -0.543 -1.165 1.916; C -1.127 -1.840 0.811; C -0.092 -2.308 -0.036; C 1.151 -1.897 0.534; H 1.604 -0.772 2.402; H -1.071 -0.733 2.751; H -2.183 -2.000 0.658; H -0.220 -2.882 -0.940; H 2.131 -2.105 0.136; C 0.537 1.698 0.623; O 0.880 2.720 1.048; C 0.849 0.372 -1.644; O 1.391 0.556 -2.652; C -2.820 2.314 1.495; C -3.242 1.325 0.422; P -1.940 0.975 -0.825; C -2.907 -0.030 -2.021; C -2.157 -0.357 -3.301; C -1.715 2.576 -1.686; C -2.960 3.249 -2.236; H -1.923 1.971 2.012; H -2.596 3.294 1.071; H -3.612 2.446 2.234; H -3.492 0.359 0.872; H -4.141 1.670 -0.098; H -3.843 0.492 -2.237; H -3.175 -0.949 -1.492; H -2.763 -0.988 -3.954; H -1.226 -0.881 -3.087; H -1.902 0.546 -3.859; H -1.202 3.225 -0.972; H -0.989 2.384 -2.479; H -3.682 3.476 -1.450; H -2.700 4.192 -2.720; H -3.462 2.630 -2.982"}}, {"species": "ReCp(CO)(PEt3)", "name": "carbonyl(cyclopentadienyl)(triethylphosphine)rhenium", "formula": "C12H20OPRe", "spin": "singlet", "spins_tried": ["singlet", "triplet", "quintet"], "electronic_energies_of_other_low_spins_over_this_one_kJ_per_mol": {"triplet": {"ωB97M-V": 33.4, "PBE0-D3(BJ)": 32.7, "r²SCAN-D4": 24.8, "ωB97M(2)": 58.4}}, "starts_relaxed": {"by the learned potential": 94, "by DFT, until clearly higher": 7}, "in_PBE0-D3(BJ)": {"bonds_to_the_centre": [{"ligand": "Cp", "count": 1, "binds": "by 5 of its 5 possible donor atoms", "distances_Å": {"Re–C": [2.195, 2.196, 2.28, 2.282, 2.291]}, "sum_of_those_bonds'_orders": 1.68, "ligand's_intrinsic_charge_e": -0.36}, {"ligand": "CO", "count": 1, "distances_Å": {"Re–C": 1.873}, "bond_order": 1.4, "relaxed_force_constant_N_per_m": 432, "ligand's_intrinsic_charge_e": -0.29}, {"ligand": "PEt3", "count": 1, "distances_Å": {"Re–P": 2.306}, "bond_order": 0.74, "relaxed_force_constant_N_per_m": 226, "ligand's_intrinsic_charge_e": 0.36}], "angles_degrees": {"C–Re–Cp": [124], "C–Re–P": [87], "Cp–Re–P": [134]}, "centre's_charge_e": {"intrinsic": 0.29, "Bader": 0.83}, "dipole_moment_D": 4.64, "highest_filled_level_eV": -4.94, "orbital_gap_eV": 4.35, "zero_point_energy_kJ_per_mol": 770.4, "entropy_at_298_K_J_per_mol_K": 564, "strongest_harmonic_infrared_bands_[cm⁻¹,km/mol]": [[775, 63], [1024, 50], [1960, 1084], [3048, 126], [3127, 76]], "atoms_Å": "Re 0.000 0.000 0.000; C -1.952 0.795 0.617; C -1.164 0.743 1.817; C -0.053 1.602 1.636; C -0.153 2.244 0.374; C -1.326 1.730 -0.263; H -2.899 0.308 0.452; H -1.389 0.173 2.703; H 0.744 1.755 2.349; H 0.519 2.988 -0.020; H -1.696 2.020 -1.233; C 0.333 -0.113 -1.840; O 0.469 -0.131 -2.998; C -2.369 -2.837 -1.755; C -0.909 -3.174 -1.492; P -0.253 -2.291 -0.031; C -1.030 -3.225 1.349; C -0.402 -2.951 2.704; C 1.540 -2.675 0.051; C 2.105 -1.404 0.684; H -2.714 -3.299 -2.681; H -2.495 -1.756 -1.845; H -3.017 -3.187 -0.950; H -0.294 -2.851 -2.336; H -0.764 -4.250 -1.363; H -2.086 -2.939 1.356; H -0.990 -4.292 1.110; H 0.621 -3.330 2.753; H -0.968 -3.432 3.504; H -0.369 -1.879 2.909; H 1.892 -2.767 -0.979; H 1.833 -3.582 0.588; H 3.194 -1.336 0.584; H 1.869 -1.319 1.740; H 1.860 -0.432 0.100"}}, {"species": "CO", "name": "carbon monoxide", "formula": "CO", "smiles": "[C-]#[O+]", "spin": "singlet"}], "run_times": ["search over shapes, conformers and spins, with the learned potential OrbMol-v2, 3 runs (2 to 37 atoms): 11 to 1,331 s each on 4 vCPUs (AMD EPYC, Intel Xeon).", "PBE0-D3(BJ) relaxations and vibrations, in the DFT code, 2 runs (35 to 37 atoms): 2,881 to 4,389 s each on 16 vCPUs (AMD EPYC).", "single points in four functionals, with PBE0's charges and bond orders, in the DFT code, 3 runs (35 to 37 atoms): 549 to 796 s each on 16 vCPUs (AMD EPYC).", "PBE0-D3(BJ) relaxations and vibrations, in the DFT code (2 atoms): 6 s on 4 vCPUs (AMD EPYC).", "single points in four functionals, with PBE0's charges and bond orders, in the DFT code (2 atoms): 9 s on 4 vCPUs (AMD EPYC).", "PBE0 single points without and with spin–orbit coupling, in the DFT code, 2 runs (35 to 37 atoms): 56 to 59 s each on 16 vCPUs (AMD EPYC).", "CCSD(T) in a triple-zeta basis, and MP2 in a quadruple-zeta one, in the DFT code, 2 runs (35 to 37 atoms): 130 to 198 s each on one H200.", "PBE0 single points without and with spin–orbit coupling, in the DFT code (2 atoms): 3 s on 4 vCPUs (AMD EPYC).", "CCSD(T) in a triple-zeta basis, and MP2 in a quadruple-zeta one, in the DFT code (2 atoms): 3 s on 4 vCPUs (AMD EPYC).", "PBE0-D3(BJ) single points of the two unrelaxed fragments, in the DFT code (35 atoms): 154 s on 16 vCPUs (AMD EPYC)."]}